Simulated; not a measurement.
{"material": "amorphous Ti₈₅Hf₁₅ oxide", "family": "optical oxide films and glasses", "design": {"base": "Ti", "second": "Hf", "second_percent": 15, "third": null, "third_percent": 0, "fourth": null, "fourth_percent": 0}, "nominal_atomic_percent": {"Hf": 5.0, "O": 66.67, "Ti": 28.33}, "method": "One cell of this glass, which learned potentials quenched from the melt and DFT then relaxed. One cell's values scatter about the glass's. Springs kept the hot anions from pairing. So fast a quench leaves more disorder than a real glass has, and the composition may really crystallise or unmix. VASP then calculated the cells in r²SCAN+rVV10 at one k-point, without spin. A cell counts as relaxed if no force is over 0.15 eV/Å. A learned potential proposes how the ions follow a strain or a field, and directions in which it slides are pinned. That can leave one cell's modulus a fifth too high. The moduli are Voigt's averages, an upper bound. Neighbours are counted within 1.32 times the cation's usual distance to its three nearest anions, and their means are over the cations. The mean bond length averages each kind of bond's median. The formation energy is from the elements' crystals and molecules, whose runs had their own cutoff and k-meshes, with no correction. The electrons' responses are plain r²SCAN's. The spectrum is of independent electrons on a finer mesh, with the empty bands raised by HSE06's shift. Tauc's line is fitted where α is 30,000 to 200,000 per cm, and no gap is given where it ends well below the cells' lowest transitions. The index is at 633 nm, from ε∞ in a finite field, with that spectrum's dispersion.", "check_against_measurements": {"summary": "Against measurements on dense films and bulk glasses of oxides and oxynitrides, this method's mean error, and its root-mean-square error in a change, were: density 1% low and 5% (45 cases); Young's modulus 18% low and 21% (29 cases); index 1% high and 3% (34 cases); dielectric constant κ 3% low and 37% (76 cases); Tauc gap 13% low and 23% (31 cases, and 1 with no value). Over amorphous materials of all sorts, they were 1% high and 2% for 50 bond lengths, and 1% high and 13% for 53 coordination numbers. No formation energy or thermal conductivity was compared.", "properties": {"density": {"bar": "met", "least_change_taken_as_resolved": "12%"}, "Young's modulus": {"bar": "missed, with an error in a change of 21% (23% among films), against a bar of 11% and 64% for predicting no change", "least_change_taken_as_resolved": "26%"}, "refractive index": {"bar": "missed, with an error in a change of 4.1% among films, against a bar of 3.5% and 19% for predicting no change", "least_change_taken_as_resolved": "7%"}, "dielectric constant κ": {"bar": "missed, with an error in a change of 37% (45% among films), against a bar of 15% and 90% for predicting no change", "least_change_taken_as_resolved": "57%"}, "Tauc gap": {"bar": "missed, with an error in a change of 23%, against a bar of 9% and 39% for predicting no change", "least_change_taken_as_resolved": "26%"}, "mean bond length": {"bar": "missed, with an error in a change of 2.7% among films, against a bar of 2% and 22% for predicting no change", "least_change_taken_as_resolved": "4%"}, "mean coordination number": {"bar": "missed, with an error in a change of 13% (15% among films), against a bar of 10% and 69% for predicting no change", "least_change_taken_as_resolved": "17%"}}}, "atoms_in_the_cell": {"Hf": 5, "O": 66, "Ti": 28}, "density_g_per_cm3": 4.829, "youngs_modulus_gpa": 141.779, "mean_coordination": 5.667, "mean_bond_length_angstrom": 1.972, "formation_energy_ev_per_atom": -3.372, "bulk_modulus_gpa": 116.949, "shear_modulus_gpa": 54.617, "failures": [], "structure_from_the_learned_potential": {"cubic_cell_side_angstrom": 10.406, "positions_angstrom": {"Hf": [[8.58, 8.827, 4.111], [3.236, 9.715, 3.981], [4.763, 4.479, 7.395], [8.291, 8.031, 0.883], [0.69, 8.351, 9.097]], "O": [[0.91, 3.034, 1.967], [3.536, 3.729, 3.492], [1.657, 6.403, 8.994], [9.783, 9.748, 5.469], [6.953, 8.926, 10.083], [0.813, 10.241, 8.075], [8.326, 3.645, 9.907], [5.71, 2.983, 8.397], [3.353, 5.961, 0.639], [1.617, 8.197, 0.607], [6.149, 7.505, 1.742], [8.923, 8.951, 8.239], [1.706, 8.746, 3.045], [10.195, 7.472, 4.249], [1.311, 6.078, 2.551], [0.539, 7.484, 7.19], [8.197, 7.533, 5.757], [5.532, 5.53, 9.06], [6.224, 8.204, 7.533], [6.346, 5.891, 3.915], [1.926, 6.699, 5.372], [3.094, 1.692, 6.167], [0.164, 1.98, 9.964], [8.638, 1.95, 1.626], [0.342, 4.589, 10.22], [5.251, 1.971, 3.063], [9.712, 7.126, 10.236], [3.704, 6.452, 3.309], [6.408, 5.419, 6.479], [2.1, 9.583, 5.682], [4.45, 9.877, 7.257], [6.113, 2.465, 0.843], [6.582, 8.732, 4.225], [4.636, 0.287, 0.051], [2.789, 1.448, 8.69], [2.743, 1.252, 3.625], [10.017, 9.693, 10.38], [8.415, 6.883, 2.734], [1.977, 0.403, 0.936], [0.569, 4.588, 6.967], [4.15, 8.824, 2.322], [5.546, 4.919, 1.581], [8.68, 5.823, 8.095], [4.673, 7.943, 10.003], [4.401, 8.308, 4.983], [7.157, 3.635, 3.256], [2.648, 8.865, 8.498], [5.423, 3.302, 5.609], [0.823, 4.345, 4.264], [6.673, 10.261, 1.86], [4.871, 0.428, 4.84], [3.826, 6.578, 7.392], [7.777, 0.89, 9.222], [9.297, 9.102, 2.244], [3.17, 4.651, 5.915], [8.913, 5.107, 4.808], [3.376, 3.093, 0.654], [9.161, 4.715, 2.003], [9.434, 1.563, 7.384], [7.229, 0.041, 6.531], [7.502, 6.048, 0.379], [0.011, 2.087, 5.05], [2.936, 4.345, 8.466], [8.166, 2.995, 5.805], [7.976, 0.685, 4.041], [0.302, 0.605, 2.92]], "Ti": [[2.648, 0.245, 7.344], [0.669, 9.727, 1.622], [2.181, 4.942, 9.975], [9.869, 3.07, 0.896], [3.15, 1.341, 10.405], [4.111, 2.251, 4.766], [5.315, 6.254, 0.199], [8.878, 1.036, 5.776], [7.016, 4.193, 5.022], [2.5, 7.315, 1.935], [1.077, 2.059, 3.474], [9.045, 5.401, 9.757], [7.146, 1.483, 2.572], [5.364, 7.411, 3.542], [1.923, 5.861, 7.138], [4.258, 8.126, 8.192], [10.008, 5.785, 3.355], [6.902, 2.509, 9.627], [2.599, 5.239, 4.27], [5.713, 9.579, 5.792], [0.765, 8.275, 5.603], [7.313, 5.337, 2.297], [7.472, 6.8, 7.086], [9.988, 3.835, 5.682], [9.858, 0.729, 8.976], [4.692, 3.315, 1.924], [7.375, 9.65, 8.36], [5.425, 9.337, 0.918]]}}, "structure_relaxed_by_dft": {"cubic_cell_side_angstrom": 10.419, "positions_angstrom": {"Hf": [[8.597, 8.831, 4.099], [3.245, 9.731, 3.986], [4.765, 4.494, 7.408], [8.264, 8.012, 0.9], [0.677, 8.366, 9.101]], "O": [[0.902, 3.023, 2.004], [3.571, 3.746, 3.519], [1.631, 6.416, 9.002], [9.789, 9.761, 5.468], [6.971, 8.934, 10.086], [0.811, 10.263, 8.069], [8.33, 3.658, 9.931], [5.719, 3.01, 8.432], [3.362, 5.983, 0.62], [1.598, 8.208, 0.604], [6.153, 7.503, 1.721], [8.94, 8.955, 8.249], [1.736, 8.726, 3.053], [10.208, 7.473, 4.242], [1.293, 6.07, 2.508], [0.553, 7.511, 7.192], [8.198, 7.556, 5.758], [5.549, 5.578, 9.049], [6.234, 8.222, 7.536], [6.343, 5.898, 3.906], [1.939, 6.718, 5.372], [3.113, 1.689, 6.19], [0.187, 2.008, 9.971], [8.66, 1.954, 1.634], [0.329, 4.606, 10.254], [5.258, 1.939, 3.071], [9.694, 7.155, 10.229], [3.697, 6.47, 3.302], [6.409, 5.436, 6.474], [2.105, 9.594, 5.685], [4.447, 9.875, 7.264], [6.142, 2.458, 0.861], [6.591, 8.745, 4.199], [4.655, 0.297, 0.046], [2.795, 1.436, 8.718], [2.755, 1.258, 3.654], [10.066, 9.753, 10.372], [8.409, 6.878, 2.747], [2.006, 0.41, 0.973], [0.567, 4.617, 6.968], [4.188, 8.862, 2.34], [5.553, 4.923, 1.563], [8.679, 5.828, 8.09], [4.674, 7.971, 10.022], [4.409, 8.312, 4.994], [7.124, 3.629, 3.25], [2.645, 8.888, 8.518], [5.423, 3.317, 5.63], [0.82, 4.41, 4.293], [6.705, 10.257, 1.846], [4.885, 0.415, 4.869], [3.811, 6.599, 7.408], [7.808, 0.898, 9.224], [9.332, 9.072, 2.225], [3.178, 4.671, 5.933], [8.899, 5.092, 4.802], [3.404, 3.087, 0.692], [9.165, 4.71, 2.014], [9.461, 1.59, 7.371], [7.249, 0.031, 6.539], [7.516, 6.042, 0.382], [10.404, 2.111, 5.03], [2.945, 4.359, 8.486], [8.155, 2.991, 5.808], [7.991, 0.677, 4.036], [0.315, 0.543, 2.947]], "Ti": [[2.637, 0.23, 7.377], [0.668, 9.717, 1.595], [2.175, 4.971, 9.979], [9.891, 3.078, 0.91], [3.164, 1.35, 0.017], [4.127, 2.228, 4.795], [5.318, 6.264, 0.197], [8.862, 1.019, 5.775], [7.009, 4.194, 5.031], [2.483, 7.306, 1.945], [1.061, 2.008, 3.483], [9.061, 5.415, 9.757], [7.151, 1.474, 2.558], [5.372, 7.428, 3.541], [1.925, 5.882, 7.137], [4.261, 8.145, 8.212], [10.019, 5.786, 3.367], [6.918, 2.51, 9.652], [2.609, 5.236, 4.283], [5.717, 9.56, 5.801], [0.779, 8.281, 5.598], [7.319, 5.323, 2.299], [7.472, 6.809, 7.089], [9.983, 3.842, 5.696], [9.883, 0.773, 8.97], [4.713, 3.318, 1.965], [7.398, 9.662, 8.375], [5.423, 9.349, 0.918]]}}, "run_times": ["melt and quench on the learned potential PET-MAD-S 1.6 (with VASP's single points, to correct its pressure), 6 runs (99 atoms): 7,131 to 10,180 s each on 4 vCPUs (AMD EPYC).", "r²SCAN+rVV10 relaxation in VASP, 6 runs (99 atoms): 408 to 2,643 s each on 16 vCPUs (AMD EPYC, Intel Xeon).", "r²SCAN response to a field in VASP, 4 runs (99 atoms): 1,397 to 2,254 s each on 16 vCPUs (AMD EPYC).", "r²SCAN+rVV10 force constants in VASP, 4 runs (99 atoms): 884 to 1,398 s each on 16 vCPUs (AMD EPYC, Intel Xeon).", "r²SCAN+rVV10 elastic constants in VASP, 6 runs (99 atoms): 974 to 1,946 s each on 16 vCPUs (AMD EPYC, Intel Xeon).", "HSE06 levels in VASP, 4 runs (99 atoms): 181 to 338 s each on 16 vCPUs (AMD EPYC, Intel Xeon).", "r²SCAN optical spectrum in VASP, 4 runs (99 atoms): 601 to 1,185 s each on 16 vCPUs (AMD EPYC)."]}